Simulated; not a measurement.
{"formula": "Ca3Pd2Ag7", "space_group": "R-3m", "property": "electric field gradients and quadrupole couplings", "method": {"name": "r²SCAN", "program": "dft", "known_error": "In our tests on 74 crystals, 83 quadrupole couplings of various elements lay typically 10% from the measured ones, and within 25% four times in five, though small ones can be far off."}, "caution": "Some of these results are doubtful; see the notes after them.", "structure": {"cell": {"a": 5.564, "c": 27.572}, "sites": [["Ca", "3a", 0, 0, 0], ["Ca", "6c", 0, 0, 0.1402], ["Pd", "6c", 0, 0, 0.3331], ["Ag", "3b", 0, 0, 0.5], ["Ag", "18h", 0.1655, 0.8345, 0.251]], "relaxed_in": "r²SCAN", "starting_structure": "a calculated one from the Alexandria database"}, "values": {"sites": null}, "ground_state": {"method": "r²SCAN", "program": "dft", "energy_above_hull_meV_per_atom": 53, "magnetic_order": "none"}, "notes_on_the_results": {"notes": ["The gradients are for atoms at rest. Vzz is the tensor's principal value of largest size, in 10²¹ V/m², and η its asymmetry. C_Q is the size of eQVzz/h, for ⁴³Ca, which has spin 7/2 and Q = −40.8 mb (Stone, IAEA, INDC(NDS)-0833, 2021). A site's number counts its element's sites in the structure's order. None is given as a value, since a gradient at Ca didn't settle.", "At Ca1, Vzz = +3.31 along c and η = 0, so ⁴³Ca has C_Q = 3.27 MHz and its highest NQR line at 0.701 MHz.", "The gradient at Ca2 didn't settle, since its Vzz of about +0.22 changes by 0.07 on a coarser mesh of k-points.", "Vzz at other sites: Pd −3.71, Ag1 −9.56, Ag2 +8.72 (with η = 0.89, so of unsure sign).", "At another element's site that isn't called unsure, a coarser mesh of k-points may change the gradient by up to a quarter, or by 0.04 × 10²¹ V/m² where it is small."]}, "run_times": {"this_property": ["r²SCAN single point with electric field gradients (12 atoms, 864 k-points): 17 s on 16 vCPUs (Intel Xeon).", "r²SCAN single point with electric field gradients (12 atoms, 392 k-points): 38 s on 4 vCPUs (Intel Xeon).", "Together these used 7.1 vCPU-minutes."]}}